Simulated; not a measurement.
{"property": "binding energies and charge levels of a defect pair", "host": "zinc-blende InP", "formula": "InP", "space_group": "F-43m", "defect": "C on a site of P next to Mg on a site of In", "symbol": "C_P–Mg_In", "method": "The defects' values and the gaps are calculated by DFT, and not measured. The main ones are the hybrid HSE06's, with r²SCAN's beside them where those were obtained. The program is the DFT code, a plane-wave PAW code, at 420 eV, with one mean-value k-point in each supercell. In every functional the cell is held at r²SCAN's lattice, and the host's sites and the distances between them are r²SCAN's. At each charge r²SCAN relaxed many starts in the small cell (sites, bonds made or broken, spins and random moves), and the best of those in the main cell. HSE06 then relaxed the best few at the charges that might be stable, with further starts where a carrier might settle on one atom. In the main cell the lowest states' energies add r²SCAN's change from that k-point to a 2×2×2 mesh. Charged cells have Kumagai and Oba's correction (Phys. Rev. B 89, 195205), by our own code, with the static permittivity. Band edges are the perfect crystal's in the same functional, a hybrid's from a coarse mesh plus r²SCAN's change to a fine one, and they aren't shifted to the measured gap. As a check of the size, r²SCAN's lowest structures were relaxed again in the large cell. There is no spin–orbit coupling, dispersion term or vibrational energy. Each run's spin is collinear and fixed. Open shells with no net spin were tried only on dangling bonds in a covalent crystal, or where some moments had turned over by themselves. Holes on separate anions were mostly tried only with parallel spins, so their net spin is undecided.", "known_error": "Against 60 measured levels of pairs, most of them in Si and none a deep one in an oxide, this method's HSE06 missed by 0.09 eV on average and by at most 0.42, so close levels or spins may be in the wrong order, and 14 of the 60 came out metastable or at or beyond a band's edge. Against 18 measured binding energies HSE06 missed by 0.21 eV on average and by at most 0.74, nearly always binding too strongly. Other functionals' values weren't checked against measurements. Levels in wide-gap oxides and nitrides are probably less sure, since they move with the share of exact exchange. The large cell moved about 95% of r²SCAN's levels and bindings by 0.09 eV or less, though it tends to move a layered host's further. Searching 61 defects again, with three times the random moves, found a lower state in HSE06 for 5 of them, by 0.2 to 0.5 eV, and at 7 of 183 stable charges.", "definitions": "The two parts are nearest neighbours of their kinds of site, and an interstitial lies beside its partner or on an atom beside it. A binding energy is the separate parts' energy less the pair's, so it's positive where they attract. At a fixed charge the parts share it in the cheapest way that their counted states allow, which may leave a hole (h⁺) or an electron (e⁻) to the crystal. At a given Fermi level each has its own stable charge, and electrons come and go at that level. A neutral defect is the lowest of its neutral state and its charged ones with their carriers given to the crystal, at the band's edge or self-trapped. Each charge has the lowest sites, shape and spin that were found for it, so a level may join states on unlike sites. Levels are thermodynamic. Stable charges, structures and unlabelled values are HSE06's. A level at or just beyond an edge is of a localised state, and may lie inside the real gap, above all where HSE06's is too narrow. Another functional's values are for the same charges, from its own valence band, and may lie outside its own gap. They're left out where no such state was obtained in it, or its lowest isn't counted. A state isn't counted if a carrier has over 30% of its weight spread on the far half of the atoms, so shallow, hydrogen-like levels are missing, and such a donor or acceptor shows as charged across the gap. Nor is one in which the host breaks down at an extreme charge, by joining its anions with more holes than the parts bring or by further atoms leaving their sites, though most that have a milder charge's shape do count, as do most pairs with v_O at +2. Such states weren't searched in full. A state's energy is its cell's less the perfect cell's, with its electrons exchanged at the valence band's top and no reservoir for its atoms. Its nearest atoms are in Å from its middle. An atom's moment is the spin in its share of the cell, which can be a neighbour's dangling bond's. A small v is a vacancy.", "notes_with_values_in_HSE06_unless_they_name_another_method": ["Some of these results are doubtful; see the notes after them."], "band_gap_eV": {"HSE06": 1.35, "r2SCAN": 1.03}, "binding_energies": {"at_fixed_charge": [{"reaction": "C_P(-1) + Mg_In(-1) + 4 h⁺ → C_P–Mg_In(+2)", "binding_eV": {"HSE06": 0.21}}, {"reaction": "C_P(-1) + Mg_In(-1) + h⁺ → C_P–Mg_In(-1)", "binding_eV": {"HSE06": 0.03}}, {"reaction": "C_P(-1) + Mg_In(-1) → C_P–Mg_In(-2)", "binding_eV": {"HSE06": -0.41, "r2SCAN": -0.4, "r2SCAN_in_the_large_cell": -0.39}}], "by_fermi_level_in_HSE06": [{"fermi_level": "the valence band's top", "reaction": "C_P(-1) + Mg_In(-1) → C_P–Mg_In(+2) + 4 e⁻", "binding_eV": {"HSE06": 0.21}}, {"fermi_level": "mid-gap", "reaction": "C_P(-1) + Mg_In(-1) → C_P–Mg_In(-2)", "binding_eV": {"HSE06": -0.41}}, {"fermi_level": "the conduction band's bottom", "reaction": "C_P(-1) + Mg_In(-1) → C_P–Mg_In(-2)", "binding_eV": {"HSE06": -0.41}}], "between_neutral_defects_in_HSE06": {"binding_eV": {"HSE06": 0.03}, "with_their_carriers_in_the_crystal": ["C_P–Mg_In(-1)", "C_P(-1)", "Mg_In(-1)"]}, "further_apart_in_r2SCAN": {"charge": -2, "about": "Some pairings beyond nearest neighbours, on the nearest pair's kinds of site, each relaxed once at its spin, with no search. A negative energy means that it's bound more strongly.", "pairings": [{"sites_apart_Å": 4.9, "energy_above_the_nearest_pair_eV": {"r2SCAN": -0.14}}]}}, "stable_charges_in_HSE06": [2, -1, -2], "charge_transition_levels": [{"transition": "(+2/-1)", "above_valence_band_eV": {"HSE06": 0.06, "r2SCAN": -0.25, "r2SCAN_in_the_large_cell": -0.26}, "below_conduction_band_in_HSE06_eV": 1.29}, {"transition": "(-1/-2)", "above_valence_band_eV": {"HSE06": 0.45, "r2SCAN": 0.25, "r2SCAN_in_the_large_cell": 0.27}, "below_conduction_band_in_HSE06_eV": 0.91}], "levels_of_metastable_charges_between": [{"transition": "(+2/+1)", "above_valence_band_eV": {"HSE06": 0.16, "r2SCAN": -0.09}, "below_conduction_band_in_HSE06_eV": 1.19}, {"transition": "(+1/0)", "above_valence_band_eV": {"HSE06": 0.4}, "below_conduction_band_in_HSE06_eV": 0.95}], "parts_alone": {"C_P": {"stable_charges_in_HSE06": [-1], "charge_transition_levels": []}, "Mg_In": {"stable_charges_in_HSE06": [-1], "charge_transition_levels": []}}, "states": [{"method": "HSE06, with r²SCAN's change to the finer mesh in its energy", "charge": 6, "stable_for_fermi_levels_eV": null, "net_spin_μB": 0, "structure": "One C lies between the sites, with 2 P at 1.62 to 1.66 Å. One Mg lies between the sites, with 4 P at 2.44 to 2.65 Å, 1 C at 3.11 Å and 5 In at 3.13 to 3.35 Å. A 4-fold site of P is empty, 3.70 Å from the C and 4.62 Å from the Mg. A 4-fold site of In is empty, 1.59 Å from the C and 2.65 Å from the Mg. The two empty sites are 2.56 Å apart. Those two atoms are 3.11 Å apart. Of the host's other atoms, these have drawn apart: P–In from 2.56 to 3.63 Å and In–P from 2.56 to 3.40 Å.", "energy_eV": {"HSE06": 4188.561}, "of_which_Kumagai_Oba_correction_eV": 2.608}, {"method": "HSE06, with r²SCAN's change to the finer mesh in its energy", "charge": 5, "stable_for_fermi_levels_eV": null, "net_spin_μB": 1, "structure": "One C lies between the sites, with 2 P at 1.67 to 1.68 Å. One Mg lies between the sites, with 4 P at 2.44 to 2.70 Å, 1 C at 2.98 Å and 4 In at 3.14 to 3.34 Å. A 4-fold site of P is empty, 3.64 Å from the C and 4.58 Å from the Mg. A 4-fold site of In is empty, 1.42 Å from the C and 2.59 Å from the Mg. The two empty sites are 2.56 Å apart. Those two atoms are 2.98 Å apart. Of the host's other atoms, these have drawn apart: P–In from 2.56 to 3.71 Å. Its largest moments, in μB, are 0.51 on C.", "energy_eV": {"HSE06": 4188.214}, "of_which_Kumagai_Oba_correction_eV": 1.778}, {"method": "HSE06, with r²SCAN's change to the finer mesh in its energy", "charge": 4, "stable_for_fermi_levels_eV": null, "net_spin_μB": 0, "structure": "One Mg lies 0.98 Å from a 4-fold site of In, with 1 C at 2.44 Å, 3 P at 2.49 to 2.96 Å and 2 In at 3.26 to 3.27 Å. One C lies between the sites, with 2 P at 1.64 to 1.65 Å and 1 Mg at 2.44 Å. A 4-fold site of P is empty, 1.80 Å from the Mg and 3.60 Å from the C. Those two atoms are 2.44 Å apart. Of the host's other atoms, these have drawn apart: P–In from 2.56 to 3.41 Å and In–P from 2.56 to 3.41 Å.", "energy_eV": {"HSE06": 4187.803}, "of_which_Kumagai_Oba_correction_eV": 1.112}, {"method": "HSE06, with r²SCAN's change to the finer mesh in its energy", "charge": 3, "stable_for_fermi_levels_eV": null, "net_spin_μB": 1, "structure": "One Mg lies 0.64 Å from a 4-fold site of In, with 1 C at 2.25 Å and 3 P at 2.44 to 2.62 Å. One P lies between the sites, with 1 C at 1.64 Å, 1 Mg at 2.62 Å, 2 In at 2.78 Å and 2 P at 3.45 Å. One C lies 0.59 Å from a 4-fold site of P, with 1 P at 1.64 Å, 1 In at 2.20 Å and 1 Mg at 2.25 Å. A 4-fold site of P is empty, 3.20 Å from the Mg, 3.32 Å from the P and 4.42 Å from the C. Its largest moments, in μB, are 0.43 on C and 0.27 on P.", "energy_eV": {"HSE06": 4187.666}, "of_which_Kumagai_Oba_correction_eV": 0.604}, {"method": "HSE06, with r²SCAN's change to the finer mesh in its energy", "charge": 2, "stable_for_fermi_levels_eV": [0.0, 0.06], "net_spin_μB": 0, "structure": "One C lies between the sites, with 1 P at 1.70 Å, 2 In at 2.32 to 2.33 Å and 1 Mg at 2.43 Å. One P lies between the sites, with 1 C at 1.70 Å, 4 In at 2.67 to 3.39 Å, 1 Mg at 2.68 Å and 2 P at 3.37 Å. One Mg lies 0.40 Å from a 4-fold site of In, with 1 C at 2.43 Å and 3 P at 2.47 to 2.68 Å. A 4-fold site of P is empty, 1.38 Å from the C, 2.98 Å from the P and 2.41 Å from the Mg. A 4-fold site of P is empty, 3.07 Å from the C, 1.49 Å from the P and 2.96 Å from the Mg. The two empty sites are 4.18 Å apart.", "energy_eV": {"HSE06": 4187.306}, "of_which_Kumagai_Oba_correction_eV": 0.236, "nearest_atoms": ["C -0.57 -0.58 0.74", "P 0.63 0.63 0.79", "Mg -0.19 -0.18 -1.63", "In 0.14 -2.65 1.50", "In -2.65 0.14 1.49", "P -1.43 1.53 -2.90", "P 1.52 -1.43 -2.90", "In 3.04 -0.15 1.64", "In -0.15 3.05 1.63", "In 3.33 3.33 -1.75", "In -3.22 -3.22 -1.77", "P -1.48 1.59 3.23", "P 1.59 -1.48 3.24"], "next_state_found": {"method": "HSE06", "higher_by_eV": {"HSE06": 0.58}, "net_spin_μB": 0, "structure": "One P lies between the sites, with 1 C at 1.72 Å, 5 In at 2.69 to 3.43 Å and 2 P at 3.41 Å. One C lies between the sites, with 1 P at 1.72 Å and 2 In at 2.32 Å. One Mg lies 0.50 Å from a 4-fold site of In, with 3 P at 2.45 to 2.46 Å. A 4-fold site of P is empty, 1.48 Å from the P, 3.13 Å from the C and 6.91 Å from the Mg. A 4-fold site of P is empty, 2.93 Å from the P, 1.34 Å from the C and 3.06 Å from the Mg. The two empty sites are 4.18 Å apart."}}, {"method": "HSE06, with r²SCAN's change to the finer mesh in its energy", "charge": 1, "stable_for_fermi_levels_eV": null, "net_spin_μB": 1, "structure": "One C lies between the sites, with 1 P at 1.78 Å, 2 In at 2.26 Å and 1 Mg at 2.30 Å. One P lies between the sites, with 1 C at 1.78 Å, 1 Mg at 2.52 Å and 2 In at 2.61 Å. One Mg lies 0.35 Å from a 4-fold site of In, with 1 C at 2.30 Å and 3 P at 2.49 to 2.52 Å. A 4-fold site of P is empty, 1.32 Å from the C, 3.02 Å from the P and 2.40 Å from the Mg. A 4-fold site of P is empty, 3.06 Å from the C, 1.36 Å from the P and 2.91 Å from the Mg. The two empty sites are 4.18 Å apart. Its largest moments, in μB, are 0.37 on C, 0.30 on P and 0.10 on Mg.", "energy_eV": {"HSE06": 4187.471}, "of_which_Kumagai_Oba_correction_eV": 0.024}, {"method": "HSE06, with r²SCAN's change to the finer mesh in its energy", "charge": 0, "stable_for_fermi_levels_eV": null, "net_spin_μB": 0, "structure": "One P lies between the sites, with 1 C at 1.92 Å and 3 In at 2.53 to 2.59 Å. One C lies between the sites, with 1 P at 1.92 Å and 3 In at 2.23 to 2.25 Å. One Mg lies on a 4-fold site of In, with 3 P at 2.47 to 2.49 Å. A 4-fold site of P is empty, 3.11 Å from the P, 1.24 Å from the C and 6.68 Å from the Mg. A 4-fold site of P is empty, 1.19 Å from the P, 3.05 Å from the C and 2.84 Å from the Mg. The two empty sites are 4.18 Å apart.", "energy_eV": {"HSE06": 4187.871}, "of_which_Kumagai_Oba_correction_eV": 0}, {"method": "HSE06, with r²SCAN's change to the finer mesh in its energy", "charge": -1, "stable_for_fermi_levels_eV": [0.06, 0.45], "net_spin_μB": 1, "structure": "One C lies on a 4-fold site of P, with 3 In at 2.23 Å and 1 Mg at 2.45 Å. One Mg lies 0.30 Å from a 4-fold site of In, with 1 C at 2.45 Å and 3 P at 2.56 Å. Those two atoms are 2.45 Å apart. Its largest moments, in μB, are 0.67 on C.", "energy_eV": {"HSE06": 4187.486}, "of_which_Kumagai_Oba_correction_eV": 0.14, "nearest_atoms": ["C -0.70 -0.71 0.71", "Mg 0.70 0.71 -0.71", "In 0.74 -1.91 1.91", "In -1.90 -1.91 -0.74", "In -1.90 0.74 1.91", "P -0.58 2.27 -2.27", "P 2.27 -0.59 -2.27", "P 2.27 2.27 0.59"]}, {"method": "HSE06, with r²SCAN's change to the finer mesh in its energy", "charge": -2, "stable_for_fermi_levels_eV": [0.45, 1.35], "net_spin_μB": 0, "structure": "One C lies on a 4-fold site of P, with 1 Mg at 2.17 Å and 3 In at 2.19 Å. One Mg lies 0.38 Å from a 4-fold site of In, with 1 C at 2.17 Å and 3 P at 2.60 Å. Those two atoms are 2.17 Å apart.", "energy_eV": {"HSE06": 4187.933}, "of_which_Kumagai_Oba_correction_eV": 0.453, "nearest_atoms": ["C -0.63 -0.63 0.63", "Mg 0.63 0.63 -0.63", "In -1.89 -1.89 -0.63", "In -1.89 0.63 1.89", "In 0.63 -1.89 1.89", "P 2.25 -0.59 -2.26", "P 2.25 2.26 0.59", "P -0.59 2.25 -2.25"]}], "search": {"charges_tried": [-4, -3, -2, -1, 0, 1, 2, 3, 4, 5, 6], "r2SCAN_relaxations_in_the_small_cell": 625, "r2SCAN_relaxations_in_the_main_cell": 86, "HSE06_relaxations": 33}, "host_crystal": {"lattice": "relaxed in r²SCAN", "primitive_cell_Å": ["2.9536 -2.9536 0.0000", "-2.9536 0.0000 -2.9536", "2.9536 2.9536 0.0000"], "atoms_Å": ["In 0.0000 0.0000 0.0000", "P 1.4768 -1.4768 -1.4768"], "static_permittivity_in_r2SCAN_xx_yy_zz": [12.7, 12.7, 12.7], "supercells": {"small": {"atoms": 64, "nearest_image_Å": 11.8}, "main": {"atoms": 216, "nearest_image_Å": 17.7, "matrix": [[-3, -6, -3], [-3, 0, 3], [-3, 0, -3]], "k_point": [0.23, -0.23, -0.25]}, "large": {"atoms": 512, "nearest_image_Å": 23.6}}}, "notes_on_the_results": {"notes_with_values_in_HSE06_unless_they_name_another_method": ["C_P–Mg_In(+2) has more of the host's atoms off their sites than at -2, so its further carriers may be held by the rearranged host as much as by the defect."]}, "run_times": ["search of many r²SCAN relaxations, four at a time, in the small cell, 15 runs (64 atoms): 757 to 3,893 s each on 16 vCPUs (AMD EPYC, Intel Xeon).", "r²SCAN relaxation, in the main cell, 88 runs: 4 to 29 s each on one H100.", "HSE06 band edges, in the primitive cell (2 atoms): 10 s on 32 vCPUs (AMD EPYC).", "r²SCAN band edges, in the primitive cell, 2 runs (2 atoms): 5 to 24 s each on 32 vCPUs (AMD EPYC).", "HSE06 relaxation, in the main cell, 34 runs: 12 to 95 s each on one H100.", "r²SCAN single point, in the main cell on 2×2×2 k-points, 44 runs: 8 to 16 s each on one H100.", "r²SCAN single point, in the main cell, 17 runs: 4 to 7 s each on one H100.", "r²SCAN relaxation, in the large cell, 4 runs: 12 to 42 s each on one H100."]}